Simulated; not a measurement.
{"formula": "Ca2LaS3", "space_group": "Immm", "property": "plasma frequency and Fermi velocity", "method": {"name": "r²SCAN", "program": "The DFT code and BoltzTraP2 26.3.1", "known_error": "In our tests on 28 metals, its plasma frequencies missed the measured ones by 13% in the median and were mostly too high, most of all in the magnets Fe and FeSn, at 1.7 and 2.6 times the measured."}, "notes": ["BoltzTraP2 interpolated the bands from 1734 irreducible k-points. The sums over the Fermi surface are at 300 K, without spin–orbit coupling. The plasma frequency is Drude's, unscreened. All electrons are taken to have one mean free path λ, which isn't calculated. Correlations that make electrons heavier are left out."], "structure": {"cell": {"a": 4.054, "b": 5.774, "c": 12.266}, "sites": [["Ca", "4i", 0, 0, 0.3329], ["La", "2a", 0, 0, 0], ["S", "2d", 0.5, 0, 0.5], ["S", "4j", 0.5, 0, 0.1725]], "relaxed_in": "r²SCAN", "starting_structure": "a calculated one from the Alexandria database"}, "values": {"plasma_frequency_eV": 3.56, "rms_fermi_velocity_1e5_m_per_s": 5.99, "resistivity_times_mean_free_path_1e-16_ohm_m2": 24.0, "lowest_plasma_frequency_eV": 3.35, "highest_plasma_frequency_eV": 3.67, "resistivity_times_mean_free_path_along_best_axis_1e-16_ohm_m2": 22.4, "resistivity_times_mean_free_path_along_worst_axis_1e-16_ohm_m2": 26.2}, "ground_state": {"method": "r²SCAN", "program": "dft", "energy_above_hull_meV_per_atom": 58, "magnetic_order": "none"}, "notes_on_the_results": {"notes": ["The plasma frequency is 3.67 eV along b, 3.66 along a and 3.35 along c, with a root mean square of 3.56. On their own k-mesh, these sums have 0.32 states per eV and atom at the Fermi level.", "The resistivity times λ is 22.4 × 10⁻¹⁶ Ω m² along a, 23.8 along b and 26.2 along c, with a harmonic mean of 24.0."]}, "run_times": {"this_property": ["r²SCAN single point with band energies (6 atoms, 320 k-points, bands at 93 k-points): 28 s on 4 vCPUs (Intel Xeon).", "r²SCAN single point with band energies, 6 runs (6 atoms, 320 k-points): from 8 s (bands at 320 k-points) to 14 s (bands at 1,734 k-points) on 16 vCPUs, summing to 62 s.", "BoltzTraP2, band interpolation and Boltzmann transport, 4 runs (6 atoms, 3 bands): from 4 s (93 irreducible k-points) to 13 s (1,734 irreducible k-points) on 4 vCPUs (Intel Xeon), summing to 26 s.", "Together these used 20 vCPU-minutes."]}}